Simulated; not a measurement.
{"formula": "Y5Mg24", "space_group": "I-43m", "property": "vacancy", "of": {"defect": "Mg vacancy", "site": ["Mg", "24g", 0.1438, 0.1438, 0.4683], "charge": 0}, "method": {"name": "r²SCAN supercell, relaxed in a fixed cell", "program": "dft", "known_error": "In 25 pure metals the vacancy's energy was 0.3 eV from the measured one on average and up to 1.1 eV off; no alloy or metallic compound was checked, and of magnetic compounds only two oxides, whose O vacancies were 0.3 and 0.9 eV too high."}, "notes": ["It is in a ferromagnetic supercell of 58 atoms that repeats every 11.3 Å.", "An element's sites are numbered in the order in which the structure lists them."], "caution": "Some of these results are doubtful; see the notes after them.", "values": {"formation_energy_with_its_atom_put_in_its_element_eV": 1.16, "the_same_with_no_atom_moved_eV": 1.28, "element_as": "hcp Mg (space group P6_3/mmc)", "change_of_net_moment_muB": null}, "structure": {"cell": {"a": 11.255}, "sites": [["Y", "2a", 0, 0, 0], ["Y", "8c", 0.1876, 0.1876, 0.1876], ["Mg", "24g", 0.09, 0.09, 0.7189], ["Mg", "24g", 0.1438, 0.1438, 0.4683]], "relaxed_in": "r²SCAN", "starting_structure": "a calculated one from the Materials Project"}, "ground_state": {"method": "r²SCAN", "program": "dft", "energy_above_hull_meV_per_atom": 10, "magnetic_order": "ferromagnetic", "kind_of_order_is_decided_in_this_method": false}, "notes_on_the_results": {"notes": ["Of the sites that DFT relaxed, the cheapest is Mg2.", "Relaxing moves the nearest atoms: 11 Mg by between 0.24 Å inwards and 0.12 Å outwards; 1 Y by 0.21 Å inwards.", "It changes the crystal's net moment by −1.56 μB. The supercell loses most of its net moment, so a lone defect's effect on the moment may be very different.", "A learned potential (PET-OMat) gave DFT its first guesses, and found no other low minimum by pushing the atoms around this vacancy. Also relaxed: Mg1, 0.06 eV higher (its largest move is Mg's 0.59 Å).", "The crystal lies above a mixture that has elemental Mg, so Mg's chemical potential in it may be above the element's, which would raise the energy by as much.", "The remaining notes are on the crystal's structure and ground state.", "The magnetic order is undecided, since the lowest states are too close to rank with confidence. DFT often gives a metal weak moments that the real one lacks, so this one's may not be real."]}, "run_times": {"this_property": ["The learned potential PET-OMat, relaxations of a supercell with a vacancy (57 atoms, 2 defect positions): 26 s on 16 vCPUs (AMD EPYC).", "r²SCAN relaxation in a fixed cell, 6 runs (3×3×3 k-mesh, spin-polarised): from 4.2 min (58 atoms, 4 steps) to 7.0 min (57 atoms, 5 steps) on 16 vCPUs (AMD EPYC), summing to 35 min.", "r²SCAN single point, 7 runs: from 33 s (57 atoms, 3×3×3 k-mesh) to 10 min (57 atoms, 5×5×5 k-mesh, spin-polarised) on 16 vCPUs, summing to 21 min.", "Together these used 15 vCPU-hours.", "Its runs, timed or not, include those on the perfect crystal, but not any shared ones behind its element's energy."]}}